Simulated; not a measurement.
{"material": "NbIr₃ on Ga₂AsP(001)", "family": "metallic compounds on III–V and II–VI semiconductors", "design": {"semiconductor": "Ga2AsP", "face": "(001)", "contact": "NbIr3"}, "name": "NbIr₃ on Ga₂AsP(001)", "semiconductor": "Ga2AsP", "semiconductor_face": "(001)", "contact": "NbIr3", "contact_structure": "relaxed from COD 1538111", "contact_space_group": "Pm-3m", "spin": "none, so any magnetic order is left out", "terminating_element": null, "segregated_element": null, "method": "Periodic cells of alternating semiconductor and contact, each with two interfaces and its own orientation of the contact, which takes the strain. The learned potential PET-MAD chose each cell's endings and arrangement. Our DFT code then relaxed all but the semiconductor's middle in r²SCAN (PAW, 480 eV). A barrier joins r²SCAN's Fermi level to the bulk's HSE06 band edges through the electrostatic potential in that middle, with spin–orbit coupling in the valence edge. It and the interface energy are means of the cell's two interfaces. The interface energy is against the bulk semiconductor and the strained contact, whose strain energy is the learned potential's, at the chemical potentials given, which are in the middle of any range that is left free, and against the pure element for any added atoms. That with no reservoir has each cell at the potentials that favour it least, of those that the two crystals allow with the difference between the two mixed elements held as given. A relaxation has settled once its forces are under 0.12 eV/Å and the next step promises under 0.03 eV, or once they are under 0.35 eV/Å and two steps have gained under 0.03 eV.", "check_against_measurements": {"summary": "This method failed its comparison with measurements on such contacts. Against 47 published barriers of cleanly laid contacts on III–V crystals, nearly all pure metals and two on an antimony-covered face, it was 0.30 eV off (root mean square), and 0.19 eV too low on average. The difference between two contacts on one crystal was 0.22 eV off, which is worse than the 0.17 eV of predicting none, though the difference between two semiconductors under one metal did beat that. These compounds, the ordered alloys and interface energies are unchecked. So these values are this method's, and aren't known to be a real contact's.", "properties": {}}, "notes": ["arsenic's chemical potential is against its layers as r²SCAN relaxed them, which lie much further apart than in grey arsenic", "every interface is clean and at 0 K; the search lets the outer 3 to 4 Å of each crystal mix, which for a reactive metal can take up most or all of the contact, as that may be only 11 Å thick", "the search is short and can miss the lowest arrangement, and the barriers have no image lowering or band bending", "the k-mesh is shifted to leave out the zone's centre, so states at a band's very edge aren't sampled; a negative barrier means that the Fermi level lies in the band, and its size is rough", "VASP supplied the band edges' small steps from the k-mesh to the true extrema, and the spin–orbit shift", "the two mixed elements' chemical potentials differ as the energies of formation of GaAs and GaP do, or as nearly as the contact allows", "Ga₂AsP is an ordered crystal, which stands for the alloy with equal parts"], "caution": "Some of these results are doubtful; see the notes after them.", "electron_barrier_eV": 1.0, "hole_barrier_eV": 0.81, "hse06_band_gap_eV": 1.81, "interface_energy_J_per_m2": 0.86, "interface_energy_with_no_reservoir_J_per_m2": 1.47, "values_are": "means over the cells", "cells_without_a_result": 0, "barrier_standard_error_eV": 0.3, "barrier_standard_error_is": "from these cells' scatter", "chemical_potentials_against_the_elements_eV": {"Ga": -0.44, "As": -0.44, "P": -0.59, "Nb": -1.35, "Ir": -0.45}, "cells": [{"contact_face": "(100)", "contact_strains_percent": [0.8, 0.8], "area_angstrom2": 61.8, "formula": "As20Ga36Ir44Nb12P20", "electron_barrier_eV": 0.7, "hole_barrier_eV": 1.11, "interface_energy_J_per_m2": 0.67, "k_mesh": [4, 4, 1], "largest_force_eV_per_angstrom": 0.064, "relaxation_settled": true, "thickest_mixed_layer_angstrom": 0.0, "contact_atoms": 56, "contact_atoms_over_3.6_angstrom_from_the_semiconductors": 32, "structure_from_the_learned_potential": {"lattice_angstrom": [[7.861, 0.0, 0.0], [0.0, 7.861, 0.0], [1.959, -1.952, 39.718]], "species": ["Ir", "Ir", "Ir", "Ir", "Nb", "Nb", "Nb", "Nb", "Ir", "Ir", "Ir", "Ir", "Ir", "Ir", "Ir", "Ir", "P", "P", "P", "P", "Ga", "Ga", "Ga", "Ga", "As", "As", "As", "As", "Ga", "Ga", "Ga", "Ga", "P", "P", "P", "P", "Ga", "Ga", "Ga", "Ga", "As", "As", "As", "As", "Ga", "Ga", "Ga", "Ga", "P", "P", "P", "P", "Ga", "Ga", "Ga", "Ga", "As", "As", "As", "As", "Ga", "Ga", "Ga", "Ga", "P", "P", "P", "P", "Ga", "Ga", "Ga", "Ga", "As", "As", "As", "As", "Ga", "Ga", "Ga", "Ga", "P", "P", "P", "P", "Ga", "Ga", "Ga", "Ga", "As", "As", "As", "As", "Ir", "Ir", "Ir", "Ir", "Ir", "Ir", "Ir", "Ir", "Nb", "Nb", "Nb", "Nb", "Ir", "Ir", "Ir", "Ir", "Ir", "Ir", "Ir", "Ir", "Ir", "Ir", "Ir", "Ir", "Nb", "Nb", "Nb", "Nb", "Ir", "Ir", "Ir", "Ir", "Ir", "Ir", "Ir", "Ir", "Ir", "Ir", "Ir", "Ir"], "cartesian_positions_angstrom": [[5.898, 3.919, -15.888], [1.967, 7.85, -15.888], [1.967, 3.919, -15.888], [5.898, 7.85, -15.888], [0.002, 5.887, -15.82], [3.932, 1.956, -15.82], [0.002, 1.956, -15.82], [3.932, 5.887, -15.82], [0.003, 7.85, -13.92], [3.934, 3.92, -13.92], [0.003, 3.92, -13.92], [3.934, 7.85, -13.92], [1.968, 5.886, -13.914], [5.898, 1.956, -13.914], [1.968, 1.956, -13.914], [5.898, 5.886, -13.914], [1.967, 7.852, -12.588], [5.897, 7.852, -12.588], [5.897, 3.921, -12.588], [1.967, 3.921, -12.588], [3.931, 7.86, -11.161], [0.001, 3.929, -11.161], [0.001, 7.859, -11.161], [3.931, 3.929, -11.161], [3.931, 5.894, -9.746], [3.931, 1.963, -9.746], [0.0, 1.963, -9.746], [0.0, 5.893, -9.746], [5.896, 5.895, -8.301], [1.966, 1.964, -8.301], [5.896, 1.964, -8.301], [1.966, 5.895, -8.301], [5.895, -0.002, -6.966], [5.895, 3.929, -6.966], [1.965, 7.86, -6.966], [1.965, 3.929, -6.966], [0.0, 0.0, -5.61], [7.861, 3.931, -5.61], [3.93, 7.862, -5.61], [3.93, 3.931, -5.61], [0.0, 1.965, -4.171], [0.0, 5.896, -4.171], [3.93, 1.965, -4.171], [3.93, 5.896, -4.171], [5.896, 1.965, -2.731], [5.896, 5.896, -2.731], [1.965, 1.965, -2.731], [1.965, 5.896, -2.731], [5.896, 0.0, -1.39], [5.896, 3.931, -1.39], [1.965, 7.862, -1.39], [1.965, 3.931, -1.39], [0.0, 0.0, -0.048], [7.861, 3.931, -0.048], [3.93, 7.862, -0.048], [3.93, 3.931, -0.048], [0.0, 1.965, 1.39], [0.0, 5.896, 1.39], [3.93, 1.965, 1.39], [3.93, 5.896, 1.39], [5.896, 1.965, 2.83], [5.896, 5.896, 2.83], [1.965, 1.965, 2.83], [1.965, 5.896, 2.83], [5.896, 0.0, 4.172], [5.896, 3.931, 4.172], [1.965, 7.862, 4.172], [1.965, 3.931, 4.172], [0.0, 0.0, 5.513], [7.861, 3.931, 5.513], [3.93, 7.862, 5.513], [3.93, 3.931, 5.513], [-0.001, 1.965, 6.963], [-0.001, 5.896, 6.963], [3.93, 1.965, 6.963], [3.93, 5.896, 6.963], [1.965, 1.966, 8.388], [5.895, 1.966, 8.388], [1.965, 5.897, 8.389], [5.895, 5.897, 8.389], [1.967, 3.93, 9.744], [5.897, 3.93, 9.744], [5.897, -0.0, 9.744], [1.967, 7.861, 9.744], [3.932, 3.929, 11.072], [0.002, 3.929, 11.072], [0.002, 7.86, 11.072], [3.932, 7.86, 11.073], [-0.002, 5.894, 12.619], [3.929, 5.893, 12.619], [-0.002, 1.963, 12.619], [3.929, 1.964, 12.619], [1.962, 5.895, 14.161], [1.962, 1.964, 14.161], [5.892, 5.895, 14.161], [5.892, 1.964, 14.161], [3.929, 7.86, 14.239], [-0.002, 3.93, 14.24], [-0.002, 7.86, 14.239], [3.929, 3.93, 14.24], [5.892, 0.001, 16.057], [1.962, 7.863, 16.057], [1.962, 3.932, 16.057], [5.892, 3.932, 16.057], [3.928, 1.964, 16.099], [3.928, 5.895, 16.099], [-0.002, 5.894, 16.099], [-0.002, 1.964, 16.099], [1.963, 5.896, 18.053], [1.963, 1.966, 18.053], [5.893, 5.896, 18.053], [5.893, 1.966, 18.053], [3.927, 3.932, 18.047], [3.927, 0.001, 18.047], [-0.003, 3.932, 18.047], [-0.003, 0.001, 18.047], [1.962, 3.934, 19.97], [1.962, 0.003, 19.97], [5.892, 3.934, 19.97], [5.892, 0.003, 19.97], [3.926, 5.896, 19.978], [3.926, 1.965, 19.978], [7.856, 5.896, 19.978], [7.856, 1.965, 19.978], [1.962, 5.897, 21.921], [1.962, 1.966, 21.921], [5.892, 5.897, 21.921], [5.892, 1.966, 21.921], [3.926, 3.933, 21.911], [3.926, 0.002, 21.911], [-0.004, 3.933, 21.911], [-0.004, 0.002, 21.911]]}, "structure_relaxed_in_r2scan": {"lattice_angstrom": [[7.861, 0.0, 0.0], [0.0, 7.861, 0.0], [1.966, -1.955, 39.628]], "species": ["Ir", "Ir", "Ir", "Ir", "Nb", "Nb", "Nb", "Nb", "Ir", "Ir", "Ir", "Ir", "Ir", "Ir", "Ir", "Ir", "P", "P", "P", "P", "Ga", "Ga", "Ga", "Ga", "As", "As", "As", "As", "Ga", "Ga", "Ga", "Ga", "P", "P", "P", "P", "Ga", "Ga", "Ga", "Ga", "As", "As", "As", "As", "Ga", "Ga", "Ga", "Ga", "P", "P", "P", "P", "Ga", "Ga", "Ga", "Ga", "As", "As", "As", "As", "Ga", "Ga", "Ga", "Ga", "P", "P", "P", "P", "Ga", "Ga", "Ga", "Ga", "As", "As", "As", "As", "Ga", "Ga", "Ga", "Ga", "P", "P", "P", "P", "Ga", "Ga", "Ga", "Ga", "As", "As", "As", "As", "Ir", "Ir", "Ir", "Ir", "Ir", "Ir", "Ir", "Ir", "Nb", "Nb", "Nb", "Nb", "Ir", "Ir", "Ir", "Ir", "Ir", "Ir", "Ir", "Ir", "Ir", "Ir", "Ir", "Ir", "Nb", "Nb", "Nb", "Nb", "Ir", "Ir", "Ir", "Ir", "Ir", "Ir", "Ir", "Ir", "Ir", "Ir", "Ir", "Ir"], "cartesian_positions_angstrom": [[5.896, 3.922, -15.839], [1.966, 7.852, -15.839], [1.966, 3.922, -15.839], [5.896, 7.852, -15.839], [0.0, 5.887, -15.766], [3.931, 1.956, -15.766], [0.0, 1.956, -15.766], [3.931, 5.887, -15.766], [0.0, 7.852, -13.898], [3.931, 3.922, -13.898], [0.0, 3.922, -13.898], [3.931, 7.852, -13.898], [1.966, 5.887, -13.904], [5.896, 1.956, -13.904], [1.966, 1.956, -13.904], [5.896, 5.887, -13.904], [1.966, 7.852, -12.567], [5.896, 7.852, -12.567], [5.896, 3.922, -12.567], [1.966, 3.922, -12.567], [3.931, 7.855, -11.162], [0.0, 3.924, -11.162], [0.0, 7.855, -11.162], [3.931, 3.924, -11.161], [3.93, 5.89, -9.746], [3.93, 1.959, -9.746], [0.0, 1.959, -9.746], [0.0, 5.89, -9.746], [5.896, 5.892, -8.306], [1.965, 1.962, -8.306], [5.896, 1.962, -8.306], [1.965, 5.892, -8.306], [5.896, -0.003, -6.958], [5.896, 3.927, -6.958], [1.965, 7.858, -6.958], [1.965, 3.927, -6.958], [0.0, 0.0, -5.61], [7.861, 3.931, -5.61], [3.93, 7.862, -5.61], [3.93, 3.931, -5.61], [0.0, 1.965, -4.171], [0.0, 5.896, -4.171], [3.93, 1.965, -4.171], [3.93, 5.896, -4.171], [5.896, 1.965, -2.731], [5.896, 5.896, -2.731], [1.965, 1.965, -2.731], [1.965, 5.896, -2.731], [5.896, 0.0, -1.39], [5.896, 3.931, -1.39], [1.965, 7.862, -1.39], [1.965, 3.931, -1.39], [0.0, 0.0, -0.048], [7.861, 3.931, -0.048], [3.93, 7.862, -0.048], [3.93, 3.931, -0.048], [0.0, 1.965, 1.39], [0.0, 5.896, 1.39], [3.93, 1.965, 1.39], [3.93, 5.896, 1.39], [5.896, 1.965, 2.83], [5.896, 5.896, 2.83], [1.965, 1.965, 2.83], [1.965, 5.896, 2.83], [5.896, 0.0, 4.172], [5.896, 3.931, 4.172], [1.965, 7.862, 4.172], [1.965, 3.931, 4.172], [0.0, 0.0, 5.513], [7.861, 3.931, 5.513], [3.93, 7.862, 5.513], [3.93, 3.931, 5.513], [0.0, 1.965, 6.961], [0.0, 5.896, 6.961], [3.931, 1.965, 6.961], [3.931, 5.896, 6.961], [1.965, 1.966, 8.41], [5.896, 1.966, 8.41], [1.965, 5.896, 8.41], [5.896, 5.896, 8.41], [1.966, 3.931, 9.76], [5.896, 3.931, 9.76], [5.896, 0.0, 9.76], [1.966, 7.862, 9.76], [3.931, 3.931, 11.09], [0.001, 3.931, 11.091], [0.001, 7.862, 11.09], [3.931, 7.862, 11.091], [0.001, 5.897, 12.6], [3.931, 5.897, 12.6], [0.001, 1.966, 12.6], [3.931, 1.966, 12.6], [1.966, 5.897, 14.162], [1.966, 1.966, 14.162], [5.896, 5.897, 14.162], [5.896, 1.966, 14.162], [3.931, 7.862, 14.224], [0.001, 3.932, 14.224], [0.001, 7.862, 14.224], [3.931, 3.932, 14.224], [5.896, 0.001, 15.989], [1.966, 7.863, 15.989], [1.966, 3.932, 15.989], [5.896, 3.932, 15.989], [3.931, 1.966, 16.087], [3.931, 5.897, 16.087], [0.001, 5.897, 16.087], [0.001, 1.966, 16.087], [1.966, 5.897, 17.999], [1.966, 1.966, 17.999], [5.896, 5.897, 17.999], [5.896, 1.966, 17.999], [3.931, 3.932, 18.034], [3.931, 0.001, 18.034], [0.001, 3.932, 18.034], [0.001, 0.001, 18.034], [1.966, 3.932, 19.929], [1.966, 0.001, 19.929], [5.896, 3.932, 19.929], [5.896, 0.001, 19.929], [3.931, 5.897, 19.939], [3.931, 1.966, 19.939], [7.862, 5.897, 19.939], [7.862, 1.966, 19.939], [1.966, 5.897, 21.856], [1.966, 1.966, 21.856], [5.896, 5.897, 21.856], [5.896, 1.966, 21.856], [3.931, 3.932, 21.887], [3.931, 0.001, 21.887], [0.001, 3.932, 21.887], [0.001, 0.001, 21.887]]}}, {"contact_face": "(100)", "contact_strains_percent": [0.8, 0.8], "area_angstrom2": 77.2, "formula": "As20Ga43Ir55Nb15P22", "electron_barrier_eV": 1.3, "hole_barrier_eV": 0.51, "interface_energy_J_per_m2": 1.04, "depth_of_the_deepest_atom_whose_bonding_differs_from_the_bulks_angstrom": 4.2, "k_mesh": [4, 4, 1], "largest_force_eV_per_angstrom": 0.058, "relaxation_settled": true, "thickest_mixed_layer_angstrom": 0.0, "contact_atoms": 70, "contact_atoms_over_3.6_angstrom_from_the_semiconductors": 40, "structure_from_the_learned_potential": {"lattice_angstrom": [[-7.861, 3.931, 0.0], [-3.93, -7.861, 0.0], [-2.467, 3.667, 37.369]], "species": ["Ir", "Ir", "Ir", "Ir", "Ir", "Nb", "Nb", "Nb", "Nb", "Nb", "Ir", "Ir", "Ir", "Ir", "Ir", "Ir", "Ir", "Ir", "Ir", "Ir", "P", "P", "P", "Ga", "Ga", "Ga", "Ga", "Ga", "Ga", "As", "As", "As", "As", "As", "Ga", "Ga", "Ga", "Ga", "Ga", "P", "P", "P", "P", "P", "Ga", "Ga", "Ga", "Ga", "Ga", "As", "As", "As", "As", "As", "Ga", "Ga", "Ga", "Ga", "Ga", "P", "P", "P", "P", "P", "Ga", "Ga", "Ga", "Ga", "Ga", "As", "As", "As", "As", "As", "Ga", "Ga", "Ga", "Ga", "Ga", "P", "P", "P", "P", "P", "Ga", "Ga", "Ga", "Ga", "Ga", "As", "As", "As", "As", "As", "Ga", "Ga", "Ga", "Ga", "Ga", "Ga", "Ga", "P", "P", "P", "P", "Ir", "Ir", "Ir", "Ir", "Ir", "Ir", "Ir", "Ir", "Ir", "Ir", "Nb", "Nb", "Nb", "Nb", "Nb", "Ir", "Ir", "Ir", "Ir", "Ir", "Ir", "Ir", "Ir", "Ir", "Ir", "Ir", "Ir", "Ir", "Ir", "Ir", "Nb", "Nb", "Nb", "Nb", "Nb", "Ir", "Ir", "Ir", "Ir", "Ir", "Ir", "Ir", "Ir", "Ir", "Ir", "Ir", "Ir", "Ir", "Ir", "Ir"], "cartesian_positions_angstrom": [[-5.244, -3.432, -15.853], [-2.058, -1.062, -15.836], [-10.692, -2.694, -15.813], [-7.566, -0.281, -15.788], [-4.465, 2.123, -15.781], [-2.468, -3.806, -15.794], [-5.623, -6.174, -15.789], [-4.821, -0.666, -15.778], [-7.979, -3.028, -15.736], [-7.184, 2.472, -15.737], [-4.035, -5.004, -14.003], [-3.643, -2.249, -13.933], [-3.268, 0.505, -13.929], [-0.526, 0.118, -13.881], [-9.163, -1.448, -13.86], [-6.776, -4.623, -13.844], [-6.356, -1.878, -13.835], [-8.786, 1.293, -13.826], [-5.991, 0.906, -13.792], [-9.548, -4.197, -13.76], [-5.116, -3.502, -12.579], [-2.171, -1.003, -12.555], [-7.518, -0.328, -12.542], [-10.942, -2.494, -12.212], [-4.277, 1.939, -12.162], [-7.996, -3.012, -12.143], [-7.18, 2.565, -12.094], [-9.215, 0.546, -11.119], [-3.795, -3.59, -10.606], [-3.868, -5.9, -9.848], [-7.883, 2.182, -9.752], [-3.992, -1.373, -9.731], [-7.91, -5.414, -9.692], [-7.829, -2.88, -9.696], [-5.865, -5.926, -8.371], [-9.828, -2.079, -8.341], [-5.802, -2.063, -8.314], [-5.957, 1.918, -8.299], [-2.095, -1.851, -8.306], [-9.85, -3.977, -6.918], [-1.932, -3.938, -7.048], [-5.862, -3.988, -6.949], [-5.931, -0.052, -6.972], [-1.96, 0.047, -6.929], [-7.861, -3.931, -5.61], [-7.861, 0.0, -5.61], [-3.93, -3.931, -5.61], [-3.93, 0.0, -5.61], [0.0, 0.0, -5.61], [-7.861, -1.965, -4.171], [-7.861, 1.965, -4.171], [-3.93, -1.965, -4.171], [-3.93, 1.965, -4.171], [-3.93, -5.896, -4.171], [-9.826, -1.965, -2.731], [-1.965, -1.965, -2.731], [-5.896, -1.965, -2.731], [-5.896, 1.965, -2.731], [-5.896, -5.896, -2.731], [-9.826, -3.931, -1.39], [-1.965, -3.931, -1.39], [-5.896, -3.931, -1.39], [-5.896, 0.0, -1.39], [-1.965, 0.0, -1.39], [-7.861, -3.931, -0.048], [-7.861, 0.0, -0.048], [-3.93, -3.931, -0.048], [-3.93, 0.0, -0.048], [0.0, 0.0, -0.048], [-7.861, -1.965, 1.39], [-7.861, 1.965, 1.39], [-3.93, -1.965, 1.39], [-3.93, 1.965, 1.39], [-3.93, -5.896, 1.39], [-9.826, -1.965, 2.83], [-1.965, -1.965, 2.83], [-5.896, -1.965, 2.83], [-5.896, 1.965, 2.83], [-5.896, -5.896, 2.83], [-9.826, -3.931, 4.172], [-1.965, -3.931, 4.172], [-5.896, -3.931, 4.172], [-5.896, 0.0, 4.172], [-1.965, 0.0, 4.172], [-7.861, -3.931, 5.513], [-7.861, 0.0, 5.513], [-3.93, -3.931, 5.513], [-3.93, 0.0, 5.513], [0.0, 0.0, 5.513], [-7.831, -1.986, 7.101], [-7.819, 1.967, 7.089], [-3.909, -1.957, 6.959], [-4.122, 1.958, 6.941], [-3.936, -5.885, 6.845], [-5.971, -6.406, 7.972], [-1.973, -1.053, 8.145], [-9.928, -2.009, 8.316], [-5.783, -1.475, 8.451], [-6.006, 1.088, 8.644], [-5.768, -5.604, 10.183], [-8.593, -5.237, 10.263], [-5.381, -2.764, 10.497], [-7.686, 0.25, 10.54], [-2.178, -0.711, 10.528], [-10.662, -2.131, 10.538], [-4.127, -4.473, 11.784], [-4.536, -7.268, 11.798], [-6.918, -4.053, 11.829], [-3.382, 0.99, 11.861], [-3.772, -1.74, 11.888], [-6.532, -1.316, 11.914], [-8.859, 1.784, 11.909], [-9.237, -0.927, 11.92], [-6.132, 1.399, 11.913], [-9.639, -3.688, 11.923], [-5.725, -5.665, 13.714], [-7.278, 2.981, 13.765], [-4.948, -0.158, 13.772], [-2.576, -3.29, 13.783], [-8.086, -2.503, 13.79], [-10.858, -2.116, 13.815], [-8.441, -5.278, 13.81], [-5.336, -2.952, 13.819], [-2.175, -0.53, 13.824], [-7.677, 0.246, 13.88], [-8.872, 1.818, 15.757], [-4.154, -4.484, 15.748], [-3.357, 1.027, 15.755], [-6.498, -1.342, 15.762], [-9.653, -3.692, 15.747], [-9.26, -0.942, 15.752], [-4.544, -7.227, 15.752], [-3.755, -1.729, 15.747], [-6.896, -4.099, 15.755], [-6.106, 1.425, 15.767], [-2.58, -3.296, 17.681], [-5.72, -5.658, 17.682], [-4.929, -0.154, 17.689], [-8.078, -2.515, 17.685], [-7.298, 2.998, 17.688], [-7.687, 0.233, 17.692], [-10.832, -2.129, 17.688], [-2.186, -0.546, 17.692], [-5.323, -2.907, 17.691], [-8.472, -5.262, 17.696], [-8.874, 1.815, 19.621], [-4.145, -4.482, 19.614], [-3.352, 1.03, 19.627], [-6.499, -1.338, 19.623], [-9.664, -3.687, 19.629], [-9.269, -0.938, 19.617], [-4.544, -7.224, 19.638], [-3.745, -1.732, 19.632], [-6.888, -4.088, 19.621], [-6.118, 1.42, 19.625]]}, "structure_relaxed_in_r2scan": {"lattice_angstrom": [[-7.861, 3.931, 0.0], [-3.93, -7.861, 0.0], [-2.45, 3.658, 37.3]], "species": ["Ir", "Ir", "Ir", "Ir", "Ir", "Nb", "Nb", "Nb", "Nb", "Nb", "Ir", "Ir", "Ir", "Ir", "Ir", "Ir", "Ir", "Ir", "Ir", "Ir", "P", "P", "P", "Ga", "Ga", "Ga", "Ga", "Ga", "Ga", "As", "As", "As", "As", "As", "Ga", "Ga", "Ga", "Ga", "Ga", "P", "P", "P", "P", "P", "Ga", "Ga", "Ga", "Ga", "Ga", "As", "As", "As", "As", "As", "Ga", "Ga", "Ga", "Ga", "Ga", "P", "P", "P", "P", "P", "Ga", "Ga", "Ga", "Ga", "Ga", "As", "As", "As", "As", "As", "Ga", "Ga", "Ga", "Ga", "Ga", "P", "P", "P", "P", "P", "Ga", "Ga", "Ga", "Ga", "Ga", "As", "As", "As", "As", "As", "Ga", "Ga", "Ga", "Ga", "Ga", "Ga", "Ga", "P", "P", "P", "P", "Ir", "Ir", "Ir", "Ir", "Ir", "Ir", "Ir", "Ir", "Ir", "Ir", "Nb", "Nb", "Nb", "Nb", "Nb", "Ir", "Ir", "Ir", "Ir", "Ir", "Ir", "Ir", "Ir", "Ir", "Ir", "Ir", "Ir", "Ir", "Ir", "Ir", "Nb", "Nb", "Nb", "Nb", "Nb", "Ir", "Ir", "Ir", "Ir", "Ir", "Ir", "Ir", "Ir", "Ir", "Ir", "Ir", "Ir", "Ir", "Ir", "Ir"], "cartesian_positions_angstrom": [[-5.259, -3.425, -15.827], [-2.065, -1.068, -15.81], [-10.721, -2.682, -15.789], [-7.585, -0.283, -15.765], [-4.464, 2.11, -15.757], [-2.487, -3.825, -15.756], [-5.642, -6.183, -15.731], [-4.824, -0.657, -15.734], [-7.986, -3.036, -15.712], [-7.194, 2.462, -15.703], [-4.059, -4.991, -13.978], [-3.655, -2.248, -13.924], [-3.264, 0.489, -13.901], [-0.546, 0.099, -13.861], [-9.173, -1.451, -13.854], [-6.782, -4.598, -13.83], [-6.384, -1.876, -13.82], [-8.792, 1.288, -13.806], [-6.02, 0.903, -13.779], [-9.557, -4.199, -13.794], [-5.099, -3.492, -12.555], [-2.209, -1.026, -12.505], [-7.534, -0.325, -12.521], [-10.987, -2.469, -12.196], [-4.263, 1.934, -12.155], [-8.049, -3.023, -12.138], [-7.161, 2.595, -12.087], [-9.152, 0.5, -11.014], [-3.746, -3.587, -10.562], [-3.876, -5.901, -9.828], [-7.87, 2.249, -9.744], [-3.991, -1.367, -9.714], [-7.91, -5.396, -9.688], [-7.826, -2.879, -9.705], [-5.874, -5.922, -8.363], [-9.821, -2.078, -8.333], [-5.803, -2.06, -8.304], [-5.954, 1.924, -8.29], [-2.09, -1.846, -8.284], [-9.848, -3.976, -6.913], [-1.928, -3.94, -7.036], [-5.865, -3.987, -6.944], [-5.93, -0.049, -6.967], [-1.961, 0.051, -6.919], [-7.861, -3.931, -5.61], [-7.861, 0.0, -5.61], [-3.93, -3.931, -5.61], [-3.93, 0.0, -5.61], [0.0, 0.0, -5.61], [-7.861, -1.965, -4.171], [-7.861, 1.965, -4.171], [-3.93, -1.965, -4.171], [-3.93, 1.965, -4.171], [-3.93, -5.896, -4.171], [-9.826, -1.965, -2.731], [-1.965, -1.965, -2.731], [-5.896, -1.965, -2.731], [-5.896, 1.965, -2.731], [-5.896, -5.896, -2.731], [-9.826, -3.931, -1.39], [-1.965, -3.931, -1.39], [-5.896, -3.931, -1.39], [-5.896, 0.0, -1.39], [-1.965, 0.0, -1.39], [-7.861, -3.931, -0.048], [-7.861, 0.0, -0.048], [-3.93, -3.931, -0.048], [-3.93, 0.0, -0.048], [0.0, 0.0, -0.048], [-7.861, -1.965, 1.39], [-7.861, 1.965, 1.39], [-3.93, -1.965, 1.39], [-3.93, 1.965, 1.39], [-3.93, -5.896, 1.39], [-9.826, -1.965, 2.83], [-1.965, -1.965, 2.83], [-5.896, -1.965, 2.83], [-5.896, 1.965, 2.83], [-5.896, -5.896, 2.83], [-9.826, -3.931, 4.172], [-1.965, -3.931, 4.172], [-5.896, -3.931, 4.172], [-5.896, 0.0, 4.172], [-1.965, 0.0, 4.172], [-7.861, -3.931, 5.513], [-7.861, 0.0, 5.513], [-3.93, -3.931, 5.513], [-3.93, 0.0, 5.513], [0.0, 0.0, 5.513], [-7.825, -1.996, 7.086], [-7.81, 1.971, 7.102], [-3.882, -1.967, 6.96], [-4.143, 1.971, 6.961], [-3.923, -5.88, 6.826], [-5.961, -6.383, 7.951], [-1.96, -1.027, 8.155], [-9.928, -2.019, 8.32], [-5.765, -1.532, 8.418], [-6.04, 0.978, 8.684], [-5.772, -5.608, 10.151], [-8.548, -5.242, 10.308], [-5.37, -2.756, 10.505], [-7.731, 0.211, 10.55], [-2.184, -0.708, 10.555], [-10.683, -2.133, 10.557], [-4.137, -4.478, 11.787], [-4.53, -7.261, 11.815], [-6.887, -4.06, 11.841], [-3.345, 0.972, 11.861], [-3.772, -1.745, 11.902], [-6.528, -1.331, 11.941], [-8.86, 1.776, 11.915], [-9.244, -0.935, 11.934], [-6.138, 1.379, 11.857], [-9.644, -3.678, 11.91], [-5.721, -5.668, 13.699], [-7.265, 2.969, 13.73], [-4.942, -0.164, 13.737], [-2.577, -3.299, 13.767], [-8.093, -2.526, 13.755], [-10.855, -2.13, 13.813], [-8.45, -5.287, 13.787], [-5.33, -2.946, 13.815], [-2.172, -0.538, 13.815], [-7.666, 0.251, 13.857], [-8.868, 1.809, 15.733], [-4.152, -4.498, 15.731], [-3.353, 1.02, 15.733], [-6.495, -1.344, 15.741], [-9.649, -3.701, 15.732], [-9.252, -0.95, 15.728], [-4.539, -7.236, 15.737], [-3.756, -1.732, 15.732], [-6.894, -4.108, 15.732], [-6.102, 1.417, 15.74], [-2.575, -3.306, 17.651], [-5.717, -5.67, 17.656], [-4.927, -0.167, 17.665], [-8.074, -2.525, 17.654], [-7.292, 2.991, 17.665], [-7.686, 0.231, 17.66], [-10.826, -2.132, 17.663], [-2.179, -0.554, 17.659], [-5.327, -2.916, 17.661], [-8.465, -5.275, 17.66], [-8.874, 1.805, 19.585], [-4.143, -4.494, 19.585], [-3.346, 1.021, 19.59], [-6.499, -1.347, 19.588], [-9.657, -3.701, 19.589], [-9.266, -0.946, 19.58], [-4.542, -7.235, 19.598], [-3.745, -1.744, 19.592], [-6.887, -4.095, 19.583], [-6.114, 1.41, 19.59]]}}], "notes_on_the_results": {"notes": ["in cell 1 the two interfaces together are rich in the semiconductor's anions, as the search could choose among a face's endings and add atoms; a real contact with fewer to draw on could have another barrier", "the search could add or remove atoms at the chemical potentials given, as if from a reservoir, and the interface energy includes what that gained; had the two crystals been their only source, with pure elements left over or the alloy's proportions shifted, the same cells would give 1.47 J/m², or less if those elements reacted in turn", "along (001) this ordered alloy is a stack of pure planes, and the search tried only three of each face's four endings, so which parent compound's layer meets the contact, and a surplus of up to a plane, may come from that limit or from only a slight preference"]}, "run_times": ["structure search with the learned potential PET-MAD, 3 runs (125 to 155 atoms): 747 to 1,350 s each on 16 vCPUs (AMD EPYC).", "r²SCAN relaxation in our DFT code, 2 runs (132 to 155 atoms): 262 to 299 s each on 16 vCPUs (AMD EPYC).", "r²SCAN single point in our DFT code (132 atoms): 990 s on 16 vCPUs (AMD EPYC).", "r²SCAN single point in our DFT code (155 atoms): 163 s on 60 vCPUs (AMD EPYC)."]}